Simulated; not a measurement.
{"film": "amorphous In–Zn oxide (In:Zn = 1:2)", "defect": "an oxygen vacancy", "method": "Plane-wave PAW DFT in VASP 6.6.1, with the potentials In_d, Ga_d_GW, Zn, O and H, at 450 eV, in a periodic amorphous cell of about 72 metal atoms, made self-consistent at the one k-point (¼, ¼, ¼). Each run begins with a rough one in PBEsol, which in a charged cell gives a BRMIX warning, as it starts from neutral atoms. Every run is a single point at a structure that r²SCAN relaxed in our DFT code, in a cell that a learned potential had quenched. A defect's structure is a minimum from a search about one site. It needn't be the lowest there, nor its charge the stable one. The cell has one defect for about 100 O, and a uniform background cancels any charge. Its O are matched to the perfect film's by the least movement, which also names any vacant site, and a distance from the defect is from the nearest of that site and its H. r²SCAN and LAK are meta-GGAs, and HSE06 is a screened hybrid. A shift is a core electron's binding energy, as XPS sees it, less its element's mean in the perfect cell. An initial-state shift has no hole, and is that of the depth of r²SCAN's 1s level, for the metals too. A shift with the hole comes from the cost in total energy of taking an electron from one atom's O 1s, In 3d, Ga 2p or Zn 2p shell and out of the cell, while the valence electrons relax, without spin, and the atoms and the other core electrons are held. That cost less the 1s level's depth is set against its mean over eight O, or two atoms of that metal, drawn at random from the perfect cell, and the difference is added to the initial-state shift. A defect's cell is aligned with the perfect one on the levels of the half of the atoms that lie furthest from the defect. The atoms described are any hydroxyl's O, the nearest metal to any H on metal and, where electrons are trapped, the nearby metal or pair of metals whose spheres gain most s electrons in r²SCAN. Beside an H, those must also match the metals that hold the electrons in our DFT code. If that leaves no O or no metal, the most changed one is added, which is that within 4 Å whose 1s level the defect moves most, up or down. In, Ga and Zn count as bonded to O within 2.65, 2.35 and 2.5 Å, and to H within 2.45, 2.2 and 2.25, and H to O within 1.3.", "film's_making": "The film is modelled by 7 cubic, periodic and stoichiometric cells of 156 atoms, with no surface and no hydrogen of their own. A learned potential cooled each from a melt, at 10 K/ps from 1,900 to 700 K, at no pressure. 1 more of this film's cells was dropped for beginning to crystallise. r²SCAN relaxed the cells to zero pressure, though a cube keeps a shear stress of about 1 GPa, and aged them: it put a vacancy (neutral, and +2) or a proton at each O, or a hydride beside each metal atom, relaxed, undid that and relaxed again, and kept any form that was over 0.04 eV lower with no O–O or metal–metal bond. A wider search can still find lower ones. A sputtered or ALD film isn't made so, and its structure may differ.", "known_errors": "An initial-state shift can have the wrong sign beside a defect: in our first 450 or so defects, r²SCAN's hole added 0.4 to 1.0 eV at a hydroxyl, and took 0.3 to 1.0 eV from a metal with trapped electrons, 0.2 ± 0.1 from a hydride's metal and 0.1 ± 0.2 from an O beside a vacancy. Beside a charged defect that was alone, with no free carriers, the shifts would be roughly 0.2 eV higher for each positive charge and lower for each negative one, which can be 100% of them, and that isn't added. The few drawn atoms leave the zero of the shifts with a hole unsure by about 0.04 eV, or 8% of a shift of 0.5 eV. In five defects' cells, a cutoff of 600 eV or four k-points moved r²SCAN's shifts by at most 0.01 eV, or 2% of their mean size. Between gases, such shifts were within about 5% of those of PySCF with all electrons, though each metal had only two or three gases. No larger cell was tried, and no second code has repeated a film.", "lab_check": "Against hydroxyls' measured O 1s shifts in eight crystalline hydroxides and oxyhydroxides, r²SCAN's were 14% (0.16 eV) off on average, mostly too small, which passes our bar of 25%. LAK's and HSE06's were 12% off. In amorphous InGaZnO₄, ZnGa₂O₄ and ZnAl₂O₄, seven separations of O 1s from a metal's line, less the same in that metal's own oxide, were 92% (0.23 eV) off in r²SCAN, which misses that bar, though the sources themselves scatter by 0.1 to 0.3 eV. The shifts of metal–metal bonds in GaSe and InSe had the right sign and were 33% too small, but are too few for a test. No shift at a vacancy or a hydride was checked.", "series": "XPS shifts: oxygen vacancies in amorphous In–Zn oxide (In:Zn = 1:2)", "cell": {"name": "cell 5, site 74", "atoms_with_no_defect": "In24 Zn48 O84", "side_Å": 12.48, "film's_density_g/cm³": 6.17}, "charge": "+2", "metals_about_the_vacant_site_in_the_perfect_film": "InZn3", "atoms_within_4_Å_of_the_defect_or_described_below,_by_their_numbers_in_this_cell,_xyz_in_Å": "the vacant site: 0.00 0.00 0.00; Zn 45: 1.49 -0.18 -0.67; O 140: 1.17 -0.45 1.27; O 128: 0.90 1.83 -0.54; Zn 62: -0.47 -1.53 1.53; Zn 70: 0.84 1.56 1.38; O 153: -1.65 -0.12 2.25; O 75: 1.30 -2.04 -1.41; O 146: -1.37 -1.32 -2.37; O 137: -3.11 0.71 -0.16; In 5: -2.41 0.51 -2.08; In 12: -2.26 1.78 1.53; Zn 31: -0.53 -2.90 -1.42; O 91: -1.04 -3.12 0.45; O 99: -0.49 2.75 2.03; O 147: 3.24 0.45 -1.11; O 148: -1.12 2.05 -2.55; In 1: -0.57 3.43 -0.99; In 8: 2.77 -0.18 2.65; Zn 26: 2.55 2.54 -1.38; O 112: 2.34 1.88 2.56", "about_this_form": ["The film doesn't go back once this defect is undone, so its changes include a lasting rearrangement."], "atoms": [{"line": "O 1s of atom 75", "is": "the most changed O within 4 Å", "neighbours_(and_how_many_O_each_metal_has)": "Zn at 1.87 Å (3 O), Zn at 1.99 Å (4 O), Zn at 2.00 Å (4 O), Zn at 2.03 Å (4 O)", "from_the_defect_Å": 2.8, "in_the_perfect_film": "Zn at 1.90 Å (4 O), Zn at 1.94 Å (4 O), Zn at 1.98 Å (4 O), Zn at 1.98 Å (4 O)", "moved_from_there_Å": 0.38, "initial-state_shift_in_r²SCAN_eV": 0.88, "of_which_the_change_from_the_perfect_film_eV": 0.69, "shift_with_the_hole_eV": {"r²SCAN": 1.01, "LAK": 1.0, "HSE06": 1.04}}, {"line": "Zn 2p of atom 31", "is": "the most changed metal within 4 Å", "neighbours": "O at 1.95, 2.03, 2.03 and 2.09 Å; nearest metal Zn at 2.86 Å", "from_the_defect_Å": 3.27, "in_the_perfect_film": "O at 1.94, 1.98, 2.03 and 2.05 Å; nearest metal Zn at 2.97 Å", "moved_from_there_Å": 0.2, "initial-state_shift_in_r²SCAN_eV": 0.33, "of_which_the_change_from_the_perfect_film_eV": 0.18, "shift_with_the_hole_eV": {"r²SCAN": 0.35, "LAK": 0.38, "HSE06": 0.37}}], "other_atoms_within_4_Å": {"columns": "the atom (and its neighbours), its distance from the defect in Å, its initial-state shift in r²SCAN, and the change in that from the perfect film, in eV", "rows": ["Zn 45 (4 O) 1.64 0.28 0.14", "O 140 (InZn3) 1.79 0.40 0.44", "O 128 (InZn3, was Zn4) 2.11 0.04 0.29", "Zn 62 (4 O, was 5 O) 2.21 0.08 -0.08", "Zn 70 (4 O) 2.24 -0.07 -0.09", "O 153 (InZn3) 2.79 0.34 0.39", "O 146 (InZn3) 3.04 0.29 -0.18", "O 137 (In3Zn) 3.20 0.07 -0.15", "In 5 (5 O, was 4 O) 3.22 0.23 -0.17", "In 12 (5 O) 3.26 0.15 0.01", "O 91 (In2Zn2) 3.31 0.05 0.14", "O 99 (InZn3, was In2Zn2) 3.45 -0.16 -0.04", "O 147 (Zn4) 3.45 -0.14 -0.62", "O 148 (In4) 3.46 -0.06 -0.27", "In 1 (6 O) 3.61 -0.26 -0.06", "In 8 (5 O, was 4 O) 3.84 0.20 0.05", "Zn 26 (5 O, was 4 O) 3.85 -0.18 0.09", "O 112 (In2Zn2) 3.95 0.10 -0.28"]}, "initial-state_shifts_in_r²SCAN_of_the_cell's_83_O": {"mean_change_from_the_perfect_film_of_the_11_within_4_Å_eV": 0.04, "greatest_eV": {"here": 0.88, "at_the_same_sites_in_the_perfect_film": 0.74}, "number_over_+0.8_eV": {"here": 1, "at_the_same_sites_in_the_perfect_film": 0}}, "rough_addition_to_the_shifts_beside_the_defect_if_it_were_alone,_with_no_background_or_free_carriers,_as_a_point_charge_in_the_film's_calculated_static_permittivity_eV": 0.38, "mean_seconds_for_one_hole_on_16_vCPUs,_with_the_last_two_starting_from_r²SCAN's_orbitals": {"the start in PBEsol": 194, "r²SCAN": 382, "LAK": 414, "HSE06": 1828}, "run_times": ["r²SCAN ground state, with core levels and field gradients, in VASP, 2 runs (155 to 156 atoms): 573 to 873 s each on 16 vCPUs (AMD EPYC).", "single points with a core hole in r²SCAN, then LAK, then HSE06, in VASP, 2 runs (155 atoms): 2,540 to 3,098 s each on 16 vCPUs (AMD EPYC).", "LAK ground state, with core levels and field gradients, in VASP (155 atoms): 596 s on 16 vCPUs (Intel Xeon).", "HSE06 ground state, with core levels and field gradients, in VASP (155 atoms): 2,359 s on 16 vCPUs (AMD EPYC)."]}